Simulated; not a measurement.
{"material": "amorphous Zr₀.₆Nb₀.₄O₂.₂ on GaN", "family": "amorphous insulators on GaN and silicon carbide", "design": {"channel": "GaN", "host": "Zr", "guest": "Nb", "share": 0.4, "nitrogen": 0}, "what": "one cell of amorphous Zr₀.₆Nb₀.₄O₂.₂", "formula": "Nb12Zr18O66", "method": "Quenched from the melt with the learned potential PET-MAD, which also gave the vibrations, and relaxed with its cell in r²SCAN (our DFT code). The gap with vibrations is from one snapshot, so its difference from the gap at rest is noisy. A gap is at Γ. It passes over one filled level for every 20 anions, and up to as many empty ones that are spread over fewer than ten atoms. The optical permittivity is from r²SCAN in VASP.", "check_against_measurements": {"summary": "Barriers for holes were compared with 18 photoemission values from three groups, mostly of simple oxides on GaN. A change of insulator within one group's values was 0.63 eV off, against 1.03 eV for predicting no change, but among the metal oxides alone it was hardly better than predicting no change. Barriers for electrons failed the same check (1.6 eV off, no better than no change), and oxynitrides, the interface's own dipole and the other properties are unchecked.", "properties": {"barrier for holes": {"bar": "missed, with an error in a change of 0.63 eV, where 0.5 was allowed and predicting no change gives 1.03", "least_change_taken_as_resolved": "0.65 eV"}}, "failed": {"barrier for electrons": "an error in a change of 1.63 eV, against a bar of 0.50 and 1.60 for predicting no change"}}, "known_limit": "Against 12 measured cases on GaN and SiC, ten of this method's conduction edges were within about 0.8 eV, as often high as low. MgO's was about 3 eV too low, and that of an oxide of Al and Ti 1.5 eV too high. So a change in the barrier for electrons between insulators was no better than predicting none.", "caveats": ["By our own rule, a cell is partly crystallised if its cations' strongest Bragg peak is over half a perfect crystal's. Glassy ones have 0.15 to 0.4 of it, and some lie between.", "The hybrid's gaps of these glasses can miss those of real films by about 2 eV either way. Silica's is 9.9 eV against a measured 8.9 (Afanas'ev and Stesmans, 2000), and MgO's barriers on GaN are 2.3 eV for holes and 0.1 for electrons, against a measured 1.2 and 2.8 (Supardan and colleagues, 2019)."], "quench_ps": 13.8, "partly_crystallised": false, "density_g_cm3": 4.088, "optical_permittivity_zz": 3.798, "gap_ev": {"r2scan": 3.868, "hse06": 4.92, "dielectric_dependent_pbe0": 5.809, "dielectric_dependent_pbe0_with_vibrations": 5.683}, "cations": {"Nb": {"anions_around": 5.417, "median_bond_angstrom": 1.958}, "Zr": {"anions_around": 6.056, "median_bond_angstrom": 2.102}}, "largest_force_left_ev_angstrom": 0.045, "structure_from_learned_potential": {"lattice_angstrom": [[11.56, 0.0, 0.0], [0.0, 11.56, 0.0], [0.0, 0.0, 11.56]], "sites_fractional": [["Zr", 0.8242, 0.4966, 0.909], ["Nb", 0.2717, 0.8654, 0.9055], ["O", 0.526, 0.1421, 0.0953], ["Nb", 0.2723, 0.9821, 0.1988], ["O", 0.9195, 0.6393, 0.9186], ["O", 0.5279, 0.3755, 0.0644], ["O", 0.6474, 0.2939, 0.7116], ["Zr", 0.02, 0.0748, 0.8402], ["O", 0.1045, 0.8035, 0.5525], ["O", 0.5396, 0.8969, 0.0749], ["O", 0.307, 0.8649, 0.0771], ["O", 0.0677, 0.9622, 0.6979], ["Nb", 0.0778, 0.6366, 0.893], ["O", 0.8306, 0.7815, 0.5034], ["O", 0.765, 0.1706, 0.5396], ["O", 0.5523, 0.636, 0.0229], ["O", 0.9397, 0.1995, 0.3783], ["O", 0.137, 0.7721, 0.9534], ["O", 0.3043, 0.1116, 0.0607], ["O", 0.2293, 0.5095, 0.5792], ["Nb", 0.9551, 0.863, 0.5916], ["O", 0.4713, 0.1666, 0.5568], ["Zr", 0.7436, 0.387, 0.5946], ["O", 0.3747, 0.2795, 0.2481], ["Zr", 0.4858, 0.3004, 0.4024], ["O", 0.9343, 0.1604, 0.7158], ["Zr", 0.0153, 0.1839, 0.215], ["O", 0.9256, 0.0071, 0.5295], ["O", 0.6589, 0.5885, 0.2862], ["O", 0.8824, 0.7911, 0.7161], ["Nb", 0.2191, 0.9338, 0.614], ["Zr", 0.5843, 0.0247, 0.221], ["Zr", 0.245, 0.6696, 0.6226], ["Zr", 0.2905, 0.1478, 0.8788], ["O", 0.4232, 0.7058, 0.2203], ["O", 0.5487, 0.8859, 0.3238], ["O", 0.6494, 0.4895, 0.8729], ["Zr", 0.5794, 0.3318, 0.8736], ["O", 0.8138, 0.5229, 0.7208], ["O", 0.7339, 0.0141, 0.3262], ["O", 0.3982, 0.9762, 0.8888], ["Zr", 0.6918, 0.8779, 0.4351], ["Zr", 0.7584, 0.6722, 0.6547], ["Zr", 0.6222, 0.1179, 0.634], ["O", 0.581, 0.171, 0.324], ["O", 0.7228, 0.3465, 0.2365], ["O", 0.1428, 0.5087, 0.9608], ["Nb", 0.4017, 0.257, 0.0975], ["O", 0.6679, 0.3347, 0.4455], ["O", 0.1171, 0.2018, 0.562], ["O", 0.9927, 0.163, 0.0259], ["O", 0.627, 0.0587, 0.7958], ["O", 0.3849, 0.7278, 0.9213], ["Zr", 0.508, 0.6054, 0.8441], ["Zr", 0.3669, 0.435, 0.6456], ["O", 0.7028, 0.0296, 0.0638], ["O", 0.4031, 0.0409, 0.2581], ["O", 0.3852, 0.6124, 0.7046], ["O", 0.2594, 0.8226, 0.7464], ["O", 0.2833, 0.0588, 0.7068], ["O", 0.2525, 0.0354, 0.4934], ["Nb", 0.6447, 0.4646, 0.1739], ["O", 0.4498, 0.4371, 0.81], ["Zr", 0.4108, 0.7869, 0.3836], ["Zr", 0.0982, 0.336, 0.9888], ["O", 0.1131, 0.6377, 0.7393], ["O", 0.1735, 0.9987, 0.906], ["O", 0.131, 0.0586, 0.2318], ["O", 0.5102, 0.4463, 0.3096], ["O", 0.9442, 0.381, 0.92], ["O", 0.8689, 0.0287, 0.905], ["O", 0.3241, 0.8191, 0.5402], ["O", 0.7264, 0.2508, 0.9497], ["O", 0.8399, 0.1661, 0.1833], ["O", 0.1283, 0.2148, 0.8558], ["Zr", 0.5517, 0.0407, 0.9457], ["Nb", 0.9526, 0.188, 0.559], ["Nb", 0.8172, 0.1362, 0.0173], ["O", 0.7025, 0.5511, 0.5319], ["O", 0.3084, 0.2752, 0.7122], ["O", 0.6398, 0.9584, 0.5675], ["O", 0.323, 0.3138, 0.4844], ["O", 0.9068, 0.345, 0.5654], ["O", 0.0838, 0.3261, 0.1604], ["O", 0.4637, 0.1967, 0.896], ["Nb", 0.2851, 0.1852, 0.5747], ["Nb", 0.5639, 0.5654, 0.4258], ["O", 0.7601, 0.5076, 0.072], ["Nb", 0.4592, 0.7562, 0.0768], ["O", 0.5893, 0.7316, 0.465], ["Zr", 0.7564, 0.203, 0.3513], ["O", 0.2842, 0.3115, 0.989], ["O", 0.5046, 0.4389, 0.539], ["O", 0.4063, 0.622, 0.4368], ["O", 0.6211, 0.6936, 0.7497], ["O", 0.2698, 0.8602, 0.3051]]}, "structure_after_r2scan": {"lattice_angstrom": [[11.577, 0.053, 0.088], [0.053, 11.747, -0.15], [0.088, -0.15, 11.39]], "sites_fractional": [["Zr", 0.8261, 0.5052, 0.9069], ["Nb", 0.2717, 0.869, 0.9065], ["O", 0.5221, 0.1405, 0.0941], ["Nb", 0.2726, 0.9859, 0.2034], ["O", 0.9229, 0.6439, 0.924], ["O", 0.5311, 0.3726, 0.0687], ["O", 0.6441, 0.2886, 0.7119], ["Zr", 0.0215, 0.0739, 0.8425], ["O", 0.1091, 0.8016, 0.547], ["O", 0.5384, 0.8987, 0.0686], ["O", 0.3099, 0.8716, 0.0786], ["O", 0.0701, 0.9595, 0.6978], ["Nb", 0.0814, 0.6385, 0.8947], ["O", 0.8299, 0.7862, 0.4997], ["O", 0.7707, 0.1443, 0.5318], ["O", 0.5578, 0.6426, 0.0149], ["O", 0.9408, 0.2042, 0.3783], ["O", 0.1443, 0.7701, 0.9575], ["O", 0.3032, 0.1147, 0.0629], ["O", 0.2316, 0.5092, 0.5847], ["Nb", 0.9605, 0.8634, 0.5842], ["O", 0.4718, 0.1666, 0.5541], ["Zr", 0.7297, 0.3997, 0.6066], ["O", 0.3749, 0.2819, 0.2545], ["Zr", 0.4875, 0.2952, 0.4101], ["O", 0.9325, 0.1542, 0.7181], ["Zr", 0.0148, 0.1868, 0.2113], ["O", 0.9431, 0.0052, 0.5219], ["O", 0.6534, 0.587, 0.2855], ["O", 0.8864, 0.797, 0.7127], ["Nb", 0.2212, 0.9338, 0.6118], ["Zr", 0.5815, 0.0239, 0.2183], ["Zr", 0.2532, 0.67, 0.6199], ["Zr", 0.2914, 0.1476, 0.8807], ["O", 0.4181, 0.7044, 0.2144], ["O", 0.5456, 0.8844, 0.3157], ["O", 0.6542, 0.4844, 0.8579], ["Zr", 0.5786, 0.3318, 0.8785], ["O", 0.8211, 0.5352, 0.7167], ["O", 0.7289, 0.0098, 0.3226], ["O", 0.3973, 0.9784, 0.8861], ["Zr", 0.6884, 0.8753, 0.4283], ["Zr", 0.7645, 0.6809, 0.6535], ["Zr", 0.6221, 0.1167, 0.6277], ["O", 0.5835, 0.1732, 0.3186], ["O", 0.7323, 0.3459, 0.2446], ["O", 0.1471, 0.5093, 0.9555], ["Nb", 0.3997, 0.2562, 0.1011], ["O", 0.6683, 0.3192, 0.4613], ["O", 0.1135, 0.2051, 0.5661], ["O", 0.9869, 0.1674, 0.0217], ["O", 0.6285, 0.0565, 0.789], ["O", 0.3876, 0.7314, 0.9191], ["Zr", 0.5119, 0.6055, 0.8407], ["Zr", 0.364, 0.432, 0.6527], ["O", 0.6993, 0.0282, 0.0621], ["O", 0.4018, 0.0463, 0.2625], ["O", 0.3895, 0.6116, 0.7042], ["O", 0.2597, 0.8248, 0.7454], ["O", 0.2807, 0.0605, 0.7073], ["O", 0.2513, 0.0368, 0.4935], ["Nb", 0.6472, 0.4546, 0.1804], ["O", 0.4489, 0.4387, 0.8173], ["Zr", 0.4112, 0.7861, 0.378], ["Zr", 0.0975, 0.343, 0.9851], ["O", 0.1183, 0.6442, 0.7392], ["O", 0.1723, 0.9987, 0.9098], ["O", 0.1287, 0.062, 0.2302], ["O", 0.5172, 0.4389, 0.3175], ["O", 0.9435, 0.3889, 0.9159], ["O", 0.872, 0.0225, 0.9066], ["O", 0.3282, 0.8208, 0.539], ["O", 0.7214, 0.242, 0.9506], ["O", 0.84, 0.1573, 0.1851], ["O", 0.1288, 0.2135, 0.8583], ["Zr", 0.5519, 0.0409, 0.9405], ["Nb", 0.9458, 0.1846, 0.5606], ["Nb", 0.8142, 0.1319, 0.0172], ["O", 0.6961, 0.557, 0.5326], ["O", 0.3065, 0.2745, 0.7187], ["O", 0.629, 0.9552, 0.5615], ["O", 0.3234, 0.3127, 0.4921], ["O", 0.886, 0.3348, 0.5769], ["O", 0.0803, 0.3283, 0.1572], ["O", 0.4642, 0.1971, 0.8943], ["Nb", 0.277, 0.1863, 0.578], ["Nb", 0.5586, 0.5672, 0.4283], ["O", 0.7541, 0.5023, 0.0697], ["Nb", 0.4613, 0.7592, 0.0724], ["O", 0.5838, 0.733, 0.4562], ["Zr", 0.7576, 0.195, 0.3539], ["O", 0.2845, 0.3113, 0.9937], ["O", 0.5057, 0.441, 0.5461], ["O", 0.4016, 0.6231, 0.4392], ["O", 0.6265, 0.6962, 0.7516], ["O", 0.2708, 0.867, 0.3082]]}, "run_times": ["r²SCAN and HSE06 on the channel's crystal in our DFT code (4 atoms): 11 s on 16 vCPUs (Intel Xeon).", "melt, quench and vibrations of the glass with PET-MAD, 6 runs (96 atoms): 1,374 to 2,342 s each on 4 vCPUs (AMD EPYC).", "r²SCAN relaxation of the glass in our DFT code, 6 runs (96 atoms): 196 to 757 s each on 16 vCPUs (Intel Xeon).", "levels of the glass in our DFT code, once with HSE06 and twice with dielectric-dependent PBE0, 6 runs (96 atoms): 239 to 352 s each on 16 vCPUs (AMD EPYC, Intel Xeon).", "melt and quench of the insulator on the channel with PET-MAD, 10 runs (289 atoms): 1,185 to 1,449 s each on 16 vCPUs (AMD EPYC).", "r²SCAN relaxation of the stack in our DFT code, 10 runs (379 atoms): 401 to 1,022 s each on 16 vCPUs (Intel Xeon)."]}